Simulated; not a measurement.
{"formula": "Mg4Ta2O9", "space_group": "P-3c1", "property": "relaxed structure and ground state", "method": {"name": "vdW-DF2", "program": "VASP 6.6.1", "in_general": "The crystal is relaxed with density functional theory in VASP, a plane-wave PAW code, using vdW-DF2, a nonlocal van der Waals functional, with spin. DFT starts from a learned potential's guess (PET-MAD or PET-OMat) where that lies near the starting structure, and from the starting structure too where the guess goes far. A few collinear magnetic orders are tried wherever a moment survives, and the relaxation keeps the starting symmetry unless such an order lowers it. All this is at 0 K, for perfectly ordered crystals, without zero-point energy, spin–orbit coupling or a Hubbard U. VASP gives the energies, forces and stresses, and our own optimiser moves the atoms and the cell, with the stress corrected for the finite cutoff."}, "structure": {"cell": {"a": 5.254, "c": 14.358}, "sites": [["Mg", "4d", "1/3", "2/3", 0.0162], ["Mg", "4d", "1/3", "2/3", 0.3079], ["Ta", "4c", 0, 0, 0.1423], ["O", "6f", 0.29, 0, 0.25], ["O", "12g", 0.0276, 0.3457, 0.9157]], "relaxed_in": "vdW-DF2", "starting_structure": "a measured one from the Crystallography Open Database", "before_relaxation": {"space_group": "P-3c1", "cell": {"a": 5.165, "c": 14.046}, "sites": [["Mg", "4d", "1/3", "2/3", 0.0164], ["Mg", "4d", "1/3", "2/3", 0.3085], ["Ta", "4c", 0, 0, 0.1426], ["O", "6f", 0.29, 0, 0.25], ["O", "12g", 0.033, 0.351, 0.914]]}}, "values": {"volume_Å3_per_atom": 11.44, "density_g_per_cm3": 5.84, "formation_energy_eV_per_atom": -3.21, "band_gap_eV": 4.1, "least_direct_gap_eV": 4.12, "magnetic_order": "none"}, "measured": ["Measured at an unlisted temperature: a = 5.165 Å and c = 14.046 Å (Halle and Müller-Buschbaum, Zeitschrift für anorganische und allgemeine Chemie, 1988; COD 2002422). The relaxed volume is 5.8% larger. In the measured cell, the relaxed fractional coordinates put every atom within 0.04 Å of its measured place."], "notes_on_the_results": {"notes": ["Relaxed Mg₄Ta₂O₉: space group P-3c1, 30 atoms in the primitive cell, 11.44 Å³ per atom, 5.84 g/cm³", "Neighbours: Mg1 has 6 O (3 at 2.11 and 3 at 2.19 Å) [MgO₆ octahedron, angles 81 to 100°]. Mg2 has 6 O (3 at 2.05 and 3 at 2.26 Å) [MgO₆ octahedron, uneven bonds, angles 78 to 105°]. Ta has 6 O (3 at 1.94 and 3 at 2.17 Å) [TaO₆ octahedron, uneven bonds, angles 75 to 103°]. O1 has 2 Mg at 2.05 Å and 2 Ta at 2.17 Å. O2 has 1 Ta at 1.94 Å and 3 Mg (1 at 2.11, 1 at 2.19 and 1 at 2.26 Å). The shortest Mg–Mg distance is 2.99 Å, Ta–Ta 3.09 Å and Mg–Ta 3.12 Å.", "Formation energy: −3.210 eV per atom, from hcp Mg (space group P6_3/mmc), bcc Ta (space group Im-3m) and O₂ molecules.", "Magnetism: no moments survive from a start with parallel spins.", "Band gap (vdW-DF2): 4.10 eV, indirect, from K to Γ. The least direct gap is 4.12 eV, at Γ."]}, "run_times": {"this_calculation": ["VASP, vdW-DF2 single point, 2 runs (30 atoms): 2.9 min (36 k-points, spin-polarised, light settings) and 3.7 min (72 k-points) on 32 vCPUs.", "The learned potential PET-OMat, finite-difference Hessian to precondition DFT's relaxation (30 atoms): 15 s on 4 vCPUs (AMD EPYC).", "VASP, vdW-DF2 relaxation (30 atoms, 36 k-points, 4 steps): 5.8 min on 32 vCPUs (AMD EPYC).", "VASP, vdW-DF2 single point with band energies (30 atoms, 36 k-points, bands at 65 k-points): 9.2 min on 32 vCPUs (AMD EPYC).", "Together these used 12 vCPU-hours."]}}